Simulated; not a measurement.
{"formula": "NbBSe", "space_group": "R-3m", "property": "one free layer's structure and bands, and the energy to peel it off the crystal", "method": {"name": "r²SCAN+rVV10", "program": "dft", "known_error": "In our tests its exfoliation energies lay within the wide scatter of measurements for three crystals and 35% under the one measurement for a fourth, and of gapless layers only graphene has been compared, whose work function it put 0.3 eV too low."}, "notes": ["The layer's values leave out spin–orbit coupling.", "The shortest contact between the crystal's layers is Se–Se.", "The layer was relaxed with about 14 Å of vacuum between its images, keeping its symmetry, and wasn't tested for distortions or unstable vibrations. Its cell is converged to about 0.3% by its stress, with any steps made between relaxations in fixed cells.", "The space group and the ground state are the bulk crystal's, as are the sizes of the errors in the later notes, though their warnings about the method hold for the layer too."], "values": {"exfoliation_energy_meV_per_Å2": 25.6, "exfoliation_energy_meV_per_atom": 39, "layer_band_gap_eV": 0.0, "layer_states_at_fermi_level_per_eV_per_atom": 0.21, "layer_work_function_eV": 5.16, "layer_magnetic_order": "none", "layer_thickness_between_outermost_nuclei_Å": 6.69, "layer_strain_when_freed_percent": 0.0, "layer_spacing_in_the_crystal_Å": 9.94, "shortest_contact_between_layers_Å": 3.75}, "structure": {"free_layer": {"layer_group_in_its_standard_setting": "p-3m1", "cell": {"a": 3.249, "b": 3.249, "gamma": 120.0}, "columns": ["element", "x", "y", "height_Å"], "atoms": [["Nb", 0.0, 0.0, -1.559], ["Nb", 0.0, 0.0, 1.559], ["B", 0.6667, 0.3333, -0.009], ["B", 0.3333, 0.6667, 0.009], ["Se", 0.3333, 0.6667, -3.344], ["Se", 0.6667, 0.3333, 3.344]], "relaxed_in": "r²SCAN+rVV10"}, "bulk_crystal": {"cell": {"a": 3.249, "c": 29.813}, "sites": [["Nb", "6c", 0, 0, 0.0523], ["B", "6c", 0, 0, 0.3336], ["Se", "6c", 0, 0, 0.2212]], "relaxed_in": "r²SCAN+rVV10", "starting_structure": "a guess, made by putting other elements into another crystal's structure, and relaxing or resizing it with learned potentials"}}, "ground_state": {"method": "r²SCAN+rVV10", "program": "dft", "energy_above_hull_meV_per_atom": 0, "magnetic_order": "none"}, "run_times": {"this_property": ["r²SCAN+rVV10 single point, 5 runs (6 atoms, 2,023 k-points): 7 to 21 s each on 16 vCPUs (AMD EPYC), summing to 60 s.", "r²SCAN+rVV10 single point, 4 runs (6 atoms, 289 k-points, cell with vacuum): from 8 s to 15 s (spin-polarised) on 4 vCPUs (AMD EPYC), summing to 43 s.", "r²SCAN+rVV10 relaxation in a fixed cell, 2 runs (6 atoms, 289 k-points, cell with vacuum): 6 s (4 steps) and 8 s (3 steps) on 16 vCPUs (AMD EPYC).", "r²SCAN+rVV10 single point with band energies (6 atoms, 289 k-points, bands at 172 k-points, cell with vacuum): 9 s on 16 vCPUs (AMD EPYC).", "Together these used 25 vCPU-minutes."]}}